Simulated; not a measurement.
{"formula": "BaV6O11", "space_group": "P6_3/mmc", "property": "relaxed structure and ground state", "method": {"name": "SCAN", "program": "VASP 6.6.1", "in_general": "The crystal is relaxed with density functional theory in VASP, a plane-wave PAW code, using SCAN, a meta-GGA functional, with spin. DFT starts from a learned potential's guess (PET-MAD or PET-OMat) where that lies near the starting structure, and from the starting structure too where the guess goes far. A few collinear magnetic orders are tried wherever a moment survives, and the relaxation keeps the starting symmetry unless such an order lowers it. All this is at 0 K, for perfectly ordered crystals, without zero-point energy, spin–orbit coupling, a Hubbard U or long-range dispersion forces. VASP gives the energies, forces and stresses, and our own optimiser moves the atoms and the cell, with the stress corrected for the finite cutoff.", "caveats": ["The ground state's runs didn't search the filling of the open d or f shell, so a state of lower energy, perhaps with a gap, may have been missed."]}, "notes": ["The V ions lie on a symmetry axis with their d level partly filled, and no run started from a Jahn–Teller distortion that alternates from ion to ion. So SCAN could have missed a gap that needs such a distortion, or an order of the orbitals or charges."], "values": {"volume_Å3_per_atom": 10.69, "density_g_per_cm3": 5.34, "formation_energy_eV_per_atom": -2.817, "band_gap_eV": 0.0, "magnetic_order": "ferromagnetic", "net_spin_moment_μB_per_formula_unit": 10.01, "largest_atomic_spin_moment_μB": 1.4}, "structure": {"cell": {"a": 5.795, "c": 13.227}, "sites": [["Ba", "2c", "1/3", "2/3", 0.25], ["V", "2d", "1/3", "2/3", 0.75], ["V", "4e", 0, 0, 0.1475], ["V", "6g", 0.5, 0, 0], ["O", "4f", "1/3", "2/3", 0.585], ["O", "6h", 0.8507, 0.7014, 0.25], ["O", "12k", 0.1707, 0.3414, 0.0787]], "relaxed_in": "SCAN", "starting_structure": "a calculated one from the Materials Project", "before_relaxation": {"space_group": "P6_3/mmc", "cell": {"a": 5.818, "c": 13.258}, "sites": [["Ba", "2c", "1/3", "2/3", 0.25], ["V", "2d", "1/3", "2/3", 0.75], ["V", "4e", 0, 0, 0.1467], ["V", "6g", 0.5, 0, 0], ["O", "4f", "1/3", "2/3", 0.5859], ["O", "6h", 0.8505, 0.701, 0.25], ["O", "12k", 0.1703, 0.3406, 0.0788]]}}, "notes_on_the_results": {"notes": ["Relaxed BaV₆O₁₁: space group P6_3/mmc, 36 atoms in the primitive cell, 10.69 Å³ per atom, 5.34 g/cm³", "Neighbours: Ba has 12 O (6 at 2.79 and 6 at 2.90 Å) [BaO₁₂ anticuboctahedron]. V1 has 5 O (3 at 1.85 and 2 at 2.18 Å) [VO₅ trigonal bipyramid]. V2 and V3 have 6 O at 1.94 to 2.02 Å [VO₆ octahedron, angles 80 to 100°]. O1 has 4 V (3 at 2.02 and 1 at 2.18 Å). O2 has 3 V (1 at 1.85 and 2 at 2.02 Å) and 2 Ba at 2.90 Å. O3 has 3 V (1 at 1.94 and 2 at 1.95 Å) and 1 Ba at 2.79 Å. The shortest V–V distance is 2.71 Å and Ba–V 3.35 Å.", "Formation energy: −2.817 eV per atom, from bcc Ba (space group Im-3m), bcc V (space group Im-3m, ferromagnetic in SCAN, unlike the real metal) and O₂ molecules.", "Magnetism: ferromagnetic, with a net moment of 10.01 μB per formula unit (μ₀M = 0.606 T). The moments within atomic spheres, whose radii are about 0.4 of each atom's shortest bond and so grow with it, are V1 1.40, V2 1.36, V3 1.23, O3 −0.05 μB.", "This is the lowest state found from nine collinear starts. On the structure relaxed from parallel spins, rougher runs with fewer k-points give the states these energies in meV per V, by the share of pairs that are opposed: parallel, 0; none of V2–V2 at 2.71 Å, 2/3 of V3–V3 at 2.90 Å, 1/3 of V2–V3 at 3.49 Å and none of V1–V2 at 3.61 Å, +24; none of V2–V2 at 2.71 Å, none of V3–V3 at 2.90 Å, none of V2–V3 at 3.49 Å and all of V1–V2 at 3.61 Å, +32; all of V2–V2 at 2.71 Å, none of V3–V3 at 2.90 Å, none of V2–V3 at 3.49 Å and half of V1–V2 at 3.61 Å, +33. With each relaxed and with the full k-points, the best other state lies 16.4 meV per V higher. The list leaves out further states, from +52 up.", "Band gap (SCAN): none, so it is a metal. The density of states at the Fermi level, averaged over about 0.1 eV, is 0.30 per eV per atom. Its spin polarisation is 100%, in favour of the majority spin. It is a half-metal: the minority spin has a gap of 3.40 eV, with the Fermi level 2.64 eV above the gap's lower edge."]}, "run_times": {"this_calculation": ["The learned potential PET-OMat, first guess at the structure, which DFT may not use (36 atoms): 14 s on 4 vCPUs (Intel Xeon).", "VASP, SCAN single point, 2 runs (36 atoms, light settings): 24 min (50 k-points) and 24 min (18 k-points, spin-polarised) on 4 vCPUs (AMD EPYC).", "VASP, SCAN single point, 11 runs (spin-polarised): from 15 min (36 atoms, 72 k-points, light settings) to 3.1 h (72 atoms, 36 k-points, light settings) on 16 vCPUs, summing to 11 h.", "VASP, SCAN single point, 2 runs (spin-polarised): 96 min (72 atoms, 45 k-points) and 2.6 h (36 atoms, 147 k-points) on 32 vCPUs (AMD EPYC).", "The learned potential PET-OMat, finite-difference Hessian to precondition DFT's relaxation, 5 runs: from 10 s (36 atoms) to 24 s (72 atoms) on 4 vCPUs, summing to 81 s.", "VASP, SCAN relaxation, 4 runs (spin-polarised): from 57 min (36 atoms, 75 k-points, 7 steps) to 7.9 h (72 atoms, 45 k-points, 8 steps) on 32 vCPUs (AMD EPYC), summing to 13 h.", "VASP, SCAN relaxation, unfinished (36 atoms, 75 k-points, spin-polarised): 10 h on 32 vCPUs (AMD EPYC).", "VASP, SCAN single point with band energies (36 atoms, 147 k-points, bands at 48 k-points, spin-polarised): 95 min on 16 vCPUs (AMD EPYC).", "Together these used 1083 vCPU-hours."]}}